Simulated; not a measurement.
{"formula": "Rb2TeBr6", "space_group": "Fm-3m", "property": "spin–orbit splittings at the band edges", "method": {"name": "r²SCAN with spin–orbit coupling", "program": "dft", "known_error": "In our tests on 11 semiconductors with no atom heavier than tellurium, r²SCAN's split-off energies were typically 5% under the measured ones (in Carrier and Wei, arXiv:cond-mat/0403409), while its gaps are usually too narrow, and its spin splittings have had only one test against measurement (Sakano et al., arXiv:1205.3005)."}, "notes": ["The bands, and so the gap, were made self-consistent with spin–orbit coupling, with no atom moved.", "The crystal has an inversion, which with time reversal keeps every level twofold, so no band's spins are split.", "The remaining notes are on the crystal's structure and ground state.", "The gap of a halide in r²SCAN+rVV10 is typically 25 to 35% too narrow, by our tests."], "values": {"r²SCAN_gap_without_the_coupling_eV": 2.03, "r²SCAN_gap_with_the_coupling_eV": 1.95, "valence_top_at": "W", "conduction_bottom_at": "L", "valence_spin_splitting_meV": 0, "valence_spin_splitting_coefficient_α_eV_Å": 0, "conduction_spin_splitting_meV": 0, "conduction_spin_splitting_coefficient_α_eV_Å": 0}, "measured": ["Measured: optical gap 2.07 eV (powder, UV-visible absorption edge).", "Measured: optical gap 2.0 eV (300 K, diffuse reflectance)."], "structure": {"cell": {"a": 10.701}, "sites": [["Rb", "8c", 0.25, 0.25, 0.25], ["Te", "4a", 0, 0, 0], ["Br", "24e", 0.2528, 0, 0]], "relaxed_in": "r²SCAN+rVV10", "starting_structure": "a calculated one from the Materials Project"}, "ground_state": {"method": "r²SCAN+rVV10", "program": "dft", "energy_above_hull_meV_per_atom": 0, "magnetic_order": "none"}, "notes_on_the_results": {"notes": ["Without the coupling, neither edge is a threefold level that lies clear of the other bands, so no split-off energy is given."]}, "run_times": {"this_property": ["r²SCAN single point, 2 runs (9 atoms): 7 s (3×3×3 k-mesh) and 7 s (5×5×5 k-mesh) on 4 vCPUs (AMD EPYC).", "r²SCAN single point with band energies, 2 runs (9 atoms, 3×3×3 k-mesh): 7 s (bands at 13 k-points) and 8 s (bands at 22 k-points) on 4 vCPUs (AMD EPYC).", "r²SCAN+SOC single point with band energies (9 atoms, 3×3×3 k-mesh, with a search for the band edges over many further k-points): 8 s on 16 vCPUs (AMD EPYC).", "Together these used 4.1 vCPU-minutes."]}}